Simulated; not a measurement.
{"formula": "Cs2Sn3Sb2S10", "space_group": "P2_1/c", "property": "spin–orbit splittings at the band edges", "method": {"name": "r²SCAN with spin–orbit coupling", "program": "dft", "known_error": "In our tests on 11 semiconductors with no atom heavier than tellurium, r²SCAN's split-off energies were typically 5% under the measured ones (in Carrier and Wei, arXiv:cond-mat/0403409), while its gaps are usually too narrow, and its spin splittings have had only one test against measurement (Sakano et al., arXiv:1205.3005)."}, "notes": ["The bands, and so the gap, were made self-consistent with spin–orbit coupling, with no atom moved.", "The crystal has an inversion, which with time reversal keeps every level twofold, so no band's spins are split.", "Coordinates of k are in the reciprocal axes of the conventional cell.", "The remaining notes are on the crystal's structure and ground state.", "The gap in r²SCAN+rVV10 is typically 20 to 30% too narrow, by our tests."], "values": {"r²SCAN_gap_without_the_coupling_eV": 2.07, "r²SCAN_gap_with_the_coupling_eV": 2.06, "valence_top_at": "near k = (0.31, 0, −0.35)", "conduction_bottom_at": "near k = (0.13, 0.5, 0.37)", "valence_spin_splitting_meV": 0, "valence_spin_splitting_coefficient_α_eV_Å": 0, "conduction_spin_splitting_meV": 0, "conduction_spin_splitting_coefficient_α_eV_Å": 0}, "measured": ["Measured on Cs2Sb2Sn3S10 (monoclinic): band gap 2.34 eV."], "structure": {"cell": {"a": 7.009, "b": 13.501, "c": 12.037, "beta": 120.37}, "sites": [["Cs", "4e", 0.0345, 0.1634, 0.6514], ["Sn", "2a", 0, 0, 0], ["Sn", "4e", 0.3955, 0.0514, 0.344], ["Sb", "4e", 0.4934, 0.1461, 0.0934], ["S", "4e", 0.0038, 0.0617, 0.2037], ["S", "4e", 0.0962, 0.172, 0.958], ["S", "4e", 0.4269, 0.5271, 0.6346], ["S", "4e", 0.4292, 0.805, 0.6856], ["S", "4e", 0.4285, 0.1045, 0.5538]], "relaxed_in": "r²SCAN+rVV10", "starting_structure": "a calculated one from the Materials Project"}, "ground_state": {"method": "r²SCAN+rVV10", "program": "dft", "energy_above_hull_meV_per_atom": 0, "magnetic_order": "none"}, "notes_on_the_results": {"notes": ["Without the coupling, neither edge is a threefold level that lies clear of the other bands, so no split-off energy is given."]}, "run_times": {"this_property": ["r²SCAN single point (34 atoms, 12 k-points): 22 s on 4 vCPUs (AMD EPYC).", "r²SCAN single point (34 atoms, 54 k-points): 28 s on 16 vCPUs (AMD EPYC).", "r²SCAN single point with band energies, 4 runs (34 atoms, 12 k-points): from 20 s (bands at 25 k-points) to 35 s (bands at 50 k-points) on 16 vCPUs (AMD EPYC), summing to 1.9 min.", "r²SCAN+SOC single point with band energies (34 atoms, 12 k-points, with a search for the band edges over many further k-points): 53 s on 16 vCPUs (AMD EPYC).", "Together these used 53 vCPU-minutes."]}}